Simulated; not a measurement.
{"material": "HfO2 with Gd on 6.25% of the cation sites and compensating vacancies on 1.56% of the O sites, as a (001) film at 0% biaxial strain", "series": ["Fluorite oxides with 2 Gd on cation sites and 1 anion vacancy, in a cell of 32 formula units, as a (001) film at 0% strain: the host changes", "HfO2 with 2 X on cation sites and 1 anion vacancy, in a cell of 32 formula units, as a (001) film at 0% strain: the element X changes", "HfO2 with 2n Gd on cation sites and n anion vacancies, in a cell of 32 formula units, as a (001) film at 0% strain: the number n changes", "HfO2 with 2 Gd on cation sites and 1 anion vacancy, in a cell of 32 formula units, as a (001) film: the strain changes"], "method": "Plane-wave PAW DFT in our DFT code, with static nuclei, in a neutral periodic cell of 32 formula units, Hf30Gd2O63. Structures were searched with the learned potential PET-MAD, which also proposed the steps, and relaxed on r²SCAN+rVV10's forces at the k-point (¼, ¼, ¼). Values in r²SCAN, PBEsol and LDA are each relaxed again in that functional, on its own lattice, and HSE06's are single points on the r²SCAN+rVV10 structures. Energies, gaps and charges are taken on four k-points that include Γ, after a search for lower electronic states, which also tries spin in the main method, and in the others if the gap is narrow. A gap is between the last filled and the first empty level there, a defect's included. The smooth cutoff is centred at 570 eV, or 510 eV in HSE06. The film is a bulk cell with no surfaces, whose plane is held at this strain from the same composition's stress-free polar phase (positive is tensile). It can stretch and shear out of that plane. The polar phase's long axis is a, its polar and spacer layers alternate along b, and its polar axis is c. Space groups are those of the pure oxides. The starting state was tested for a plateau by relaxing its atoms further, towards 0.001 eV/Å, and then its cell if they moved, and any fall of over 0.5 meV per formula unit was kept. The reversed states and any minimum on a route weren't tested so. The cations are in one fixed quasi-random arrangement. The 4f shell of Gd is held in the core. Coordinations are Hoppe's effective ones, with their weighted bond lengths. The dopants' and vacancies' sites aren't searched again in the reversed state, so it can differ in energy. Uniform reversal is a climbing elastic band on which the rows of anions along c are held in step, as is the ions' net shift along a and b. The atoms are otherwise free. A barrier is its top over the starting state. That top wasn't tested for a second unstable direction, so a lower way may lie beside it. The polarisation is half the charge that a reversal moves along c, by Berry phases. Those phases, and the images' and the reversed state's energies, are at (¼, ¼, ¼). The steepest slope is the field along c at which the band's own path would run downhill throughout. Nothing is relaxed in a field, so it only estimates the intrinsic coercive field. Real films switch by nuclei and moving walls, at lower fields. The free path holds no atoms, and its barrier depends on the cell's size. It was searched with PET-MAD, on which its way between the saddles rests. The other methods have only the saddle that is highest in the main one.", "known_errors": ["The checks against measurements give mean differences, for r²SCAN+rVV10 unless another method is named. Our marks were set beforehand. A value's is in brackets, and changes between compositions or stresses have to be within 50% of their size, with 80% going the right way.", "The polarisation by the tetragonal route, against spontaneous ones inferred from Y-doped HfO2 films: 12% off on 3 values (mark 20%). This met our marks.", "That polarisation, against √3 times the remanent one of (111) HfO2 films with Ce, Y or Zr: 2.1 times as large on 5 values (mark 20%); the changes are 46% off; 2 of 2 go the right way. This missed our marks. A remanent value counts only the part of a film that is polar and switches.", "The steepest slope of a uniform reversal's energy against its polarisation, on the route where it's least, against the coercive fields along c of (111) HfO2 films with Ce, Y or Zr: 7.7 times as large on 5 values (mark 50%). This missed our marks. Films switch by nuclei and moving walls.", "Barriers have no measured values. Other dopants weren't checked, nor the effects of vacancies or strain.", "VASP's r²SCAN+rVV10 differs by 4% on 22 barriers (of 74 meV per formula unit on average).", "In undoped crystals, on 24 barriers (of 106 meV per formula unit on average), the differences from the RPA are 5% for r²SCAN+rVV10, 7% for r²SCAN, 5% for PBEsol, 9% for LDA and 12% for HSE06.", "The free path is searched twice, the second time harder, and the lower sound one is kept. ", "Our DFT code warns that the Berry phases' mesh is coarse, but 2×2×4 k-points changed 15 polarisations by 0.3% at most.", "Another quasi-random arrangement of the dopants changed 48 uniform barriers by 11% on average, and 37 meV per formula unit at most."], "doubts": ["Some of these results are doubtful; see the notes after them."], "starting_state": {"r²SCAN+rVV10": {"a_b_c_A": [5.251, 5.036, 5.077], "angles_deg": [89.7, 90.0, 90.0], "volume_per_cation_site_A3": 33.56, "by_element": {"Gd": {"coordination": 6.4, "bond_A": 2.29, "bader_charge_e": 2.2}, "Hf": {"coordination": 6.7, "bond_A": 2.129, "bader_charge_e": 2.73}, "O": {"coordination": 3.4, "bond_A": 2.134, "bader_charge_e": -1.37}}, "mean_anion_shifts_from_fluorite_A": {"tetragonal_along_a": 0.344, "polar_along_c": 0.274, "antipolar_along_c": 0.274}, "mean_stress_in_the_plane_GPa": 0.0}, "gap_eV": {"r²SCAN+rVV10": 3.8, "HSE06": 4.91}}, "uniform_reversal": {"by the tetragonal structure": {"motion": "The threefold oxygens go back through their fluorite sites, and the same layers end polar.", "barrier_meV_per_formula_unit": {"r²SCAN+rVV10": 73.8, "r²SCAN": 73.8, "PBEsol": 68.0, "LDA": 65.3, "HSE06": 69.1}, "polarisation_uC_per_cm2": {"r²SCAN+rVV10": 49.0, "r²SCAN": 47.2, "PBEsol": 49.3, "LDA": 51.5}, "steepest_slope_as_a_field_there_and_back_MV_per_cm": {"r²SCAN+rVV10": [14.8, 12.4], "r²SCAN": [12.0], "PBEsol": [14.1, 11.7], "LDA": [14.0, 12.3]}, "reversed_state's_energy_meV_per_formula_unit": {"r²SCAN+rVV10": 23.9, "r²SCAN": 23.3, "PBEsol": 20.9, "LDA": 21.4}, "r²SCAN+rVV10": {"band": "It began as a straight one by the undistorted tetragonal structure, since a band by way of the relaxed tetragonal minimum was higher.", "anions'_mean_travel_against_the_cations_A": 0.536, "effective_charge_of_an_anion_over_that_travel_e": -1.95, "images": {"charge_switched_uC_per_cm2": [0.0, 6.3, 12.8, 20.8, 32.1, 47.7, 51.6, 59.5, 65.6, 76.9, 85.1, 91.9, 98.0], "energy_meV_per_formula_unit": [0.0, 7.4, 26.0, 49.1, 65.4, 68.4, 69.5, 72.4, 73.6, 65.4, 47.3, 30.7, 23.9], "largest_force_left_eV_per_A": 0.07}}, "top": {"r²SCAN+rVV10": {"a_b_c_A": [5.251, 5.036, 5.077], "angles_deg": [90.8, 90.0, 90.0], "volume_per_cation_site_A3": 33.56, "by_element": {"Gd": {"coordination": 6.9, "bond_A": 2.295, "bader_charge_e": 2.2}, "Hf": {"coordination": 6.3, "bond_A": 2.127, "bader_charge_e": 2.73}, "O": {"coordination": 3.2, "bond_A": 2.134, "bader_charge_e": -1.37}}, "mean_anion_shifts_from_fluorite_A": {"tetragonal_along_a": 0.28, "polar_along_c": -0.079, "antipolar_along_c": -0.059}, "mean_stress_in_the_plane_GPa": 0.0}, "gap_eV": {"r²SCAN+rVV10": 4.14, "HSE06": 5.26}}}, "with the layers changing roles": {"motion": "The spacer layers turn polar as the polar ones turn into spacers. Halfway is the Pbcn structure, or the tetragonal one where the antipolar shift vanishes.", "barrier_meV_per_formula_unit": {"r²SCAN+rVV10": 54.5, "HSE06": 41.3}, "polarisation_uC_per_cm2": {"r²SCAN+rVV10": 49.5, "r²SCAN": 46.8, "PBEsol": 49.0, "LDA": 51.3}, "steepest_slope_as_a_field_there_and_back_MV_per_cm": {"r²SCAN+rVV10": [16.7, 13.4], "r²SCAN": [16.0, 16.1], "PBEsol": [16.8, 17.7], "LDA": [15.8]}, "reversed_state's_energy_meV_per_formula_unit": {"r²SCAN+rVV10": 19.3, "r²SCAN": 18.6, "PBEsol": 18.8, "LDA": 20.3}, "antipolar_shift_near_halfway_A": {"r²SCAN+rVV10": 0.23, "r²SCAN": 0.24, "PBEsol": 0.24, "LDA": 0.23}, "r²SCAN+rVV10": {"anions'_mean_travel_against_the_cations_A": 0.542, "effective_charge_of_an_anion_over_that_travel_e": -1.95, "images": {"charge_switched_uC_per_cm2": [0.0, -0.3, 1.3, 4.1, 7.7, 12.9, 18.9, 24.7, 31.5, 37.6, 43.7, 48.2, 50.6, 52.2, 54.1, 58.0, 63.0, 68.9, 72.4, 77.2, 82.0, 84.0, 87.5, 91.4, 95.4, 99.1], "energy_meV_per_formula_unit": [0.0, 0.0, 0.9, 5.9, 17.5, 35.3, 49.7, 54.5, 50.2, 45.9, 40.5, 32.6, 25.5, 21.9, 28.0, 35.7, 46.7, 44.6, 35.8, 34.2, 39.4, 38.5, 31.1, 23.2, 19.3], "largest_force_left_eV_per_A": 0.07}}, "top": {"r²SCAN+rVV10": {"a_b_c_A": [5.251, 5.036, 5.135], "angles_deg": [89.8, 93.5, 90.0], "volume_per_cation_site_A3": 33.89, "by_element": {"Gd": {"coordination": 6.6, "bond_A": 2.293, "bader_charge_e": 2.19}, "Hf": {"coordination": 6.4, "bond_A": 2.11, "bader_charge_e": 2.73}, "O": {"coordination": 3.2, "bond_A": 2.119, "bader_charge_e": -1.37}}, "mean_anion_shifts_from_fluorite_A": {"tetragonal_along_a": 0.343, "polar_along_c": 0.137, "antipolar_along_c": 0.213}, "mean_stress_in_the_plane_GPa": -3.8}, "gap_eV": {"r²SCAN+rVV10": 3.79, "HSE06": 4.91}}}, "across the cation planes": {"motion": "The threefold oxygens go on through a plane of cations, by the Pbcm structure. That moves charge the opposite way to the other two routes.", "barrier_meV_per_formula_unit": {"r²SCAN+rVV10": 161.9, "r²SCAN": 173.7, "PBEsol": 162.5, "LDA": 160.4, "HSE06": 188.7}, "polarisation_uC_per_cm2": {"r²SCAN+rVV10": 67.0, "r²SCAN": 68.3, "PBEsol": 67.0, "LDA": 66.8}, "steepest_slope_as_a_field_there_and_back_MV_per_cm": {"r²SCAN+rVV10": [18.5], "r²SCAN": [19.2, 19.1], "PBEsol": [18.6, 18.5], "LDA": [18.9, 18.8]}, "reversed_state's_energy_meV_per_formula_unit": {"r²SCAN+rVV10": 3.8, "r²SCAN": 3.9, "PBEsol": 3.4, "LDA": 3.2}, "r²SCAN+rVV10": {"anions'_mean_travel_against_the_cations_A": 0.7, "effective_charge_of_an_anion_over_that_travel_e": -2.04, "images": {"charge_switched_uC_per_cm2": [0.0, 7.6, 17.4, 30.9, 47.2, 65.5, 84.6, 101.9, 116.0, 126.5, 134.1], "energy_meV_per_formula_unit": [0.0, 11.4, 48.0, 94.8, 141.9, 161.7, 143.6, 99.8, 48.8, 13.9, 3.8], "largest_force_left_eV_per_A": 0.08}}, "top": {"r²SCAN+rVV10": {"a_b_c_A": [5.251, 5.036, 4.977], "angles_deg": [91.0, 89.9, 90.0], "volume_per_cation_site_A3": 32.9, "by_element": {"Gd": {"coordination": 6.4, "bond_A": 2.315, "bader_charge_e": 2.19}, "Hf": {"coordination": 6.2, "bond_A": 2.115, "bader_charge_e": 2.71}, "O": {"coordination": 3.1, "bond_A": 2.111, "bader_charge_e": -1.36}}, "mean_anion_shifts_from_fluorite_A": {"tetragonal_along_a": 0.354, "polar_along_c": 0.605, "antipolar_along_c": 0.604}, "mean_stress_in_the_plane_GPa": 0.5}, "gap_eV": {"r²SCAN+rVV10": 3.84, "HSE06": 4.88}}}}, "easiest_uniform_route": {"r²SCAN+rVV10": "with the layers changing roles", "LDA": "with the layers changing roles", "HSE06": "with the layers changing roles"}, "lowest_free_path_found": {"search": "PET-MAD relaxed 14 paths, towards 3 reversed states. The one that was kept, by its r²SCAN+rVV10 top, began as the route across the cation planes, taken by single rows of oxygen. It has 10 high summits in PET-MAD, of which r²SCAN+rVV10 refined 1.", "barrier_meV_per_formula_unit": {"r²SCAN+rVV10": 34.2, "r²SCAN": 33.4, "PBEsol": 31.2, "LDA": 33.8, "HSE06": 34.7}, "PET-MAD": {"deepest_well_on_the_way_under_both_polar_states_meV_per_formula_unit": 40}, "r²SCAN+rVV10": {"barrier_eV_per_cell": 1.09, "barrier_over_the_lowest_uniform_one": 0.63, "rows_of_oxygen_at_the_top": {"under a fifth of the way": 0, "on their way": 3, "over four fifths of the way": 5}}, "top": {"r²SCAN+rVV10": {"a_b_c_A": [5.251, 5.036, 5.097], "angles_deg": [92.8, 90.4, 90.0], "volume_per_cation_site_A3": 33.66, "by_element": {"Gd": {"coordination": 6.4, "bond_A": 2.29, "bader_charge_e": 2.2}, "Hf": {"coordination": 6.6, "bond_A": 2.127, "bader_charge_e": 2.72}, "O": {"coordination": 3.3, "bond_A": 2.13, "bader_charge_e": -1.37}}, "mean_anion_shifts_from_fluorite_A": {"tetragonal_along_a": 0.278, "polar_along_c": 0.861, "antipolar_along_c": 0.857}, "mean_stress_in_the_plane_GPa": 0.3}, "gap_eV": {"r²SCAN+rVV10": 4.15, "HSE06": 5.25}}}, "changes": {"from": "HfO2 with Gd on 6.25% of the cation sites and compensating vacancies on 1.56% of the O sites, stress-free", "the barrier to uniform reversal by the tetragonal structure, in meV per formula unit": {"r²SCAN+rVV10": 3.9, "r²SCAN": 5.1, "PBEsol": 3.7, "LDA": 3.1, "HSE06": 5.2, "methods_agree_on_the_sign": "yes"}, "the barrier to uniform reversal with the layers changing roles, in meV per formula unit": {"HSE06": -13.8, "methods_agree_on_the_sign": "yes among these, but there is no value in LDA", "note": "The other case's record lists a doubt on this."}, "the barrier to uniform reversal across the cation planes, in meV per formula unit": {"r²SCAN+rVV10": 2.0, "r²SCAN": 2.2, "PBEsol": 2.0, "LDA": 2.3, "HSE06": 0.9, "methods_agree_on_the_sign": "too close to tell"}, "the barrier on the lowest free path found, in meV per formula unit": {"methods_agree_on_the_sign": "yes"}, "the polarisation that reverses by the tetragonal structure, in μC/cm²": {"r²SCAN+rVV10": -0.1, "r²SCAN": -0.1, "PBEsol": -0.1, "LDA": -0.1, "methods_agree_on_the_sign": "too close to tell"}, "the polarisation that reverses across the cation planes, in μC/cm²": {"r²SCAN+rVV10": 0.1, "r²SCAN": 0.1, "PBEsol": 0.1, "LDA": 0.1, "methods_agree_on_the_sign": "too close to tell"}}, "r²SCAN+rVV10_structure_at_the_top_with_the_layers_changing_roles": {"cell_A": [[10.502, 0.0, 0.0], [0.0, 10.073, 0.0], [-0.621, 0.029, 10.252]], "fractional_positions": {"Gd": "0.0014 0.0062 0.0124; 0.2401 0.5028 0.2652", "Hf": "0.0276 0.0115 0.5014; 0.9825 0.2501 0.2604; 0.9786 0.2601 0.7692; 0.0055 0.5134 0.0047; 0.0242 0.5117 0.5042; 0.9848 0.7432 0.2564; 0.9821 0.7575 0.7644; 0.2371 0.0057 0.2644; 0.2294 0.9869 0.7648; 0.2482 0.2286 0.9881; 0.2772 0.2374 0.5060; 0.2293 0.4963 0.7639; 0.2549 0.7384 0.0048; 0.2768 0.7426 0.5055; 0.5034 0.0164 0.0093; 0.5308 0.0105 0.5079; 0.5060 0.2447 0.2697; 0.4834 0.2629 0.7709; 0.5046 0.5160 0.0024; 0.5234 0.5171 0.5011; 0.4857 0.7517 0.2580; 0.4810 0.7603 0.7696; 0.7402 0.0042 0.2563; 0.7337 0.9856 0.7731; 0.7543 0.2408 0.0051; 0.7791 0.2359 0.5065; 0.7308 0.5068 0.2571; 0.7308 0.4942 0.7626; 0.7560 0.7357 0.0025; 0.7779 0.7404 0.5018", "O": "0.1481 0.1450 0.1323; 0.1200 0.1457 0.3771; 0.1790 0.1150 0.6202; 0.1107 0.1357 0.8692; 0.0683 0.3957 0.1638; 0.1720 0.3957 0.4381; 0.0680 0.4019 0.6752; 0.1501 0.3904 0.9215; 0.1238 0.6510 0.1211; 0.1188 0.6446 0.3790; 0.1697 0.6246 0.6227; 0.1038 0.6275 0.8729; 0.0735 0.9048 0.1951; 0.1879 0.9075 0.4283; 0.0723 0.8948 0.6639; 0.1437 0.8752 0.9050; 0.3911 0.1517 0.1265; 0.3772 0.1132 0.3780; 0.4324 0.1380 0.6228; 0.3556 0.1121 0.8753; 0.4126 0.3645 0.3943; 0.3209 0.3521 0.6734; 0.3946 0.3612 0.9272; 0.3844 0.6154 0.1259; 0.3768 0.6237 0.3840; 0.4205 0.6286 0.6281; 0.3552 0.6178 0.8777; 0.3205 0.8586 0.1636; 0.4322 0.8575 0.4178; 0.3270 0.8560 0.6683; 0.3962 0.8640 0.9189; 0.6372 0.1412 0.1324; 0.6276 0.1381 0.3833; 0.6810 0.1140 0.6263; 0.6023 0.1340 0.8828; 0.5511 0.4071 0.1684; 0.6679 0.3918 0.4121; 0.5696 0.3968 0.6644; 0.6429 0.3887 0.9133; 0.6317 0.6419 0.1281; 0.6191 0.6430 0.3763; 0.6700 0.6196 0.6193; 0.6073 0.6348 0.8766; 0.5668 0.9105 0.1733; 0.6827 0.8987 0.4162; 0.5749 0.8930 0.6692; 0.6407 0.8889 0.9222; 0.8784 0.1222 0.1383; 0.8714 0.1050 0.3822; 0.9303 0.1357 0.6226; 0.8482 0.1233 0.8745; 0.8100 0.3541 0.1692; 0.9235 0.3525 0.4179; 0.8203 0.3552 0.6672; 0.8960 0.3625 0.9199; 0.8799 0.6103 0.1257; 0.8666 0.6066 0.3745; 0.9190 0.6286 0.6232; 0.8549 0.6132 0.8763; 0.8214 0.8506 0.1662; 0.9344 0.8454 0.4236; 0.8230 0.8544 0.6658; 0.8828 0.8566 0.9054"}}, "notes_on_the_results": {"doubts": ["In PET-MAD the free path passes through a structure 40 meV per formula unit below both polar states. The barrier that is given counts from the start, and the climb out of that structure is larger."]}, "run_times": ["tighter r²SCAN+rVV10 relaxations of the phases in our DFT code, 6 runs (95 atoms): 71 to 300 s each on 8 vCPUs (AMD EPYC, AMD EPYC 9755).", "one route's r²SCAN+rVV10 relaxations and elastic bands in our DFT code, with starts and steps from PET-MAD, 4 runs (95 atoms): 1,235 to 3,566 s each on 8 vCPUs (AMD EPYC 9755, Intel Xeon Platinum 8124M).", "a search for paths with PET-MAD, and its r²SCAN+rVV10 saddles in our DFT code, 2 runs (95 atoms): 1,449 to 2,154 s each on 16 vCPUs (Intel Xeon 6975P-C).", "r²SCAN+rVV10 single points in our DFT code, with a search for lower electronic states and Bader charges (95 atoms): 2,476 s on 8 vCPUs (AMD EPYC 9755).", "the phases, bands and saddle relaxed again in r²SCAN, in our DFT code, with steps from PET-MAD (95 atoms): 3,374 s on 8 vCPUs (AMD EPYC 9755).", "tighter r²SCAN relaxations of the phases in our DFT code (95 atoms): 429 s on 8 vCPUs (AMD EPYC 9755).", "r²SCAN single points in our DFT code, with a search for lower electronic states (95 atoms): 1,084 s on 8 vCPUs (AMD EPYC 9755).", "the phases, bands and saddle relaxed again in PBEsol, in our DFT code, with steps from PET-MAD (95 atoms): 2,671 s on 8 vCPUs (AMD EPYC 9755).", "tighter PBEsol relaxations of the phases in our DFT code (95 atoms): 238 s on 8 vCPUs (AMD EPYC 9755).", "PBEsol single points in our DFT code, with a search for lower electronic states (95 atoms): 631 s on 8 vCPUs (AMD EPYC 9755).", "the phases, bands and saddle relaxed again in LDA, in our DFT code, with steps from PET-MAD (95 atoms): 2,562 s on 8 vCPUs (AMD EPYC 9755).", "tighter LDA relaxations of the phases in our DFT code (95 atoms): 284 s on 8 vCPUs (AMD EPYC 9755).", "LDA single points in our DFT code, with a search for lower electronic states (95 atoms): 699 s on 8 vCPUs (AMD EPYC 9755).", "HSE06 single points in our DFT code, with a search for lower electronic states (95 atoms): 81 s on one H100.", "r²SCAN+rVV10 single points in our DFT code, with a search for lower electronic states and Berry phases (95 atoms): 3,589 s on 8 vCPUs (AMD EPYC 9755).", "r²SCAN single points in our DFT code, with a search for lower electronic states and Berry phases (95 atoms): 3,366 s on 8 vCPUs (AMD EPYC 9755).", "PBEsol single points in our DFT code, with a search for lower electronic states and Berry phases (95 atoms): 2,551 s on 8 vCPUs (AMD EPYC 9755).", "LDA single points in our DFT code, with a search for lower electronic states and Berry phases (95 atoms): 2,534 s on 8 vCPUs (AMD EPYC 9755)."]}